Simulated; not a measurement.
{"formula": "Ge5Te4S", "space_group": "Imm2", "property": "surface energy and band edges", "of": {"face": "(1 4 1)", "terminations": ["Ge, with Te at 0.13 Å and Ge at 0.48 Å beneath it as cut", "Te, with Ge at 0.23 Å and Te at 0.52 Å beneath it as cut"]}, "method": {"name": "r²SCAN+rVV10 on a slab", "program": "dft"}, "notes": ["The cut breaks 12.8 Ge–Te (2.77 to 3.20 Å) and 1.1 Ge–S (2.54 Å) bonds per nm², for the two new faces together.", "The slab's two sides differ, so its energy and stress are their means, and any pair of numbers is in the order of the terminations.", "The slab is bare and stoichiometric. A learned potential (PET-OMat) chose its cut.", "The values leave out spin–orbit coupling."], "caution": "Some of these results are doubtful; see the notes after them.", "structure": {"cell": {"a": 4.07, "b": 29.217, "c": 4.345}, "sites": [["Ge", "2a", 0, 0, 0], ["Ge", "4d", 0, 0.2, 0.0633], ["Ge", "4d", 0, 0.4055, 0.0676], ["Te", "4d", 0, 0.099, 0.1328], ["Te", "4d", 0, 0.3021, 0.1307], ["S", "2b", 0, 0.5, 0.1501]], "relaxed_in": "r²SCAN+rVV10", "starting_structure": "a calculated one from the Alexandria database", "slab": {"atoms": 60, "thickness_A": 16.5, "surface_cell": {"a": 5.95, "b": 15.98, "gamma": 80.7}}}, "values": {"mean_surface_energy_J_per_m2": null, "ionisation_energy_eV": null, "electron_affinity_eV": null}, "ground_state": {"method": "r²SCAN+rVV10", "program": "dft", "energy_above_hull_meV_per_atom": 73, "magnetic_order": "none"}, "notes_on_the_results": {"notes": ["As cut, the slab seems to have an electric field inside, from a polar cut or from charge that passes between its sides, and it wasn't relaxed. Another termination of this face needn't have one. Such a field tilts a slab's levels, and makes its energy depend on its thickness. So its figures are unreliable, and none is given as a value.", "The remaining notes are on the crystal's structure and ground state.", "In r²SCAN+rVV10, a gap as narrow as this crystal's is often half the real one, or less."], "on_the_method": {"known_error": "None applies, since it gives no value."}}, "run_times": {"this_property": ["The learned potential PET-OMat, first guess at the structure, which DFT may not use (10 atoms): 8 s on 4 vCPUs (Intel Xeon).", "The learned potential PET-OMat, screening and relaxations of candidate slabs, 5 runs (at most 128 atoms): from 59 s (1 face) to 4.4 min (14 faces) on 16 vCPUs (AMD EPYC), summing to 11 min.", "r²SCAN+rVV10 single point, 25 runs: from 11 s (10 atoms, 119 k-points) to 8.2 min (120 atoms, 20 k-points, cell with vacuum) on 16 vCPUs (AMD EPYC), summing to 42 min.", "r²SCAN+rVV10 single point, 5 runs (10 atoms): from 10 s (16 k-points, cell with vacuum) to 33 s (120 k-points) on 4 vCPUs (AMD EPYC), summing to 86 s.", "r²SCAN+rVV10 single point, 6 runs: from 12 s (10 atoms, 49 k-points, cell with vacuum) to 1.9 min (10 atoms, 120 k-points) on 4 vCPUs, summing to 5.7 min.", "r²SCAN+rVV10 relaxation in a fixed cell, 2 runs (10 atoms, 36 k-points, cell with vacuum): 27 s (8 steps) and 44 s (6 steps) on 4 vCPUs.", "r²SCAN+rVV10 relaxation in a fixed cell, 6 runs (cell with vacuum): from 12 s (10 atoms, 36 k-points, 6 steps) to 2.1 min (90 atoms, 6 k-points, 8 steps) on 16 vCPUs (AMD EPYC), summing to 4.8 min.", "r²SCAN+rVV10 single point with band energies, 4 runs (cell with vacuum): from 29 s (20 atoms, 49 k-points, bands at 39 k-points) to 3.4 min (90 atoms, 7 k-points, bands at 15 k-points) on 16 vCPUs (AMD EPYC), summing to 4.9 min.", "r²SCAN+rVV10 single point with band energies (10 atoms, 81 k-points, bands at 1 k-point): 13 s on 4 vCPUs (AMD EPYC).", "HSE06 single point with band energies (10 atoms, 81 k-points, bands at 6 k-points): 3.6 min on 16 vCPUs (Intel Xeon).", "HSE06 single point, 4 runs (cell with vacuum): from 18 s (10 atoms, 16 k-points) to 4.4 min (60 atoms, 4 k-points) on 16 vCPUs (AMD EPYC), summing to 5.5 min.", "Together these used 20 vCPU-hours.", "These runs were for 10 cuts of its faces together."]}}